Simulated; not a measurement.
{"material": "amorphous SiO₂/largely crystalline HfO₂ with an oxide layer of 50% Lu and 50% Nb, at 3.6×10¹⁴ cations/cm²", "family": "thinner and thicker dipole layers between amorphous silica and largely crystalline hafnia", "design": {"dopant": "Lu", "codopant": "Nb", "share": 50, "cations": 4}, "added_cations_1e14_per_cm2": {"Lu": 1.81, "Nb": 1.81}, "method": "Learned potentials made this structure. NEP89 quenched the two films, and PET-MAD relaxed them, and then, with every mass set to 25 u, melted the middle of the stack at 5000 K, held it at 3200 K for 4.5 ps, cooled it to 1400 K in 9 ps and then to 100 K, and relaxed it. r²SCAN at 500 eV (PAW, Γ point, dipole correction) then relaxed it for up to 12 steps, towards 0.12 eV/Å. Atoms tagged 0 stayed where the potentials put them, and those tagged 2 moved as one body. The undoped stacks' and crystalline oxides' values were calculated beforehand in the DFT code, with the same PAW files. A threshold shift is the vacuum step of a blank, which is the same stack with a layer of HfO₂, less this stack's. The blank's layer has as many cations as this one. What HSE06 adds to the blank is taken from a blank with eight. No cell was tested for whether bonds still join the silica to the hafnia.", "check_against_measurements": "At this dose the method failed its check. With La, Al and Y, mean shifts from the blank were 0.165 V off, where predicting no shift gives 0.166, though the three came out in the measured order. From the stack with no layer, which wasn't the check's zero, they were 0.05 V off. The measured values were interpolated or scaled from other doses, and the other elements and quantities are unchecked at this one. No measured shift was compared for Lu. No measured shift was compared for Nb.", "limits": "There is no silicon channel, gate metal or fixed charge, and the layer was put at the interface by hand. The potentials have no explicit long-range electrostatics. PET-MAD's energies favour large dipoles more than r²SCAN's do, so it probably exaggerates differences between layers. The slab's free faces can set its gap. The melt's height is fixed by an assumed volume for each oxide, which the added thickness mostly repeats.", "note": "This is one small glass. Its step scatters from glass to glass by 0.6 to 1.2 V, depending on the layer, so only the mean of many is a prediction. A state's shares are as the DFT code divides it among the atoms, and another division would give other shares.", "zero_of_the_shifts": "The blank only adds HfO₂ to HfO₂, which should shift nothing, yet its vacuum step lies 0.21 ± 0.05 V from that of the stack with no layer, for an unknown cause. So the zero of these shifts is unsure by about that much, and those from the blank were mostly more negative than the measured ones. This layer's mean shift is negative from the blank and positive from the stack with no layer, so the calculation doesn't show which way it moves a threshold.", "threshold_shift_of_all_cells_V": {"mean": -0.045, "standard_error": 0.076, "cells": 127, "mean_from_the_stack_with_no_layer": 0.175}, "r2SCAN": {"vacuum_step_hafnia_less_silica_eV": -0.332, "slab_gap_eV": 2.93, "highest_filled_state_shares": {"Si": 0.0, "O": 0.96, "Hf": 0.04, "Nb": 0.0, "Lu": 0.0}, "lowest_empty_state_shares": {"Si": 0.01, "O": 0.31, "Hf": 0.01, "Nb": 0.66, "Lu": 0.0}, "threshold_shift_V": -1.626, "largest_force_left_eV_per_angstrom": 0.074, "dopants": {"Lu": {"effective_coordination_number": 5.23, "oxygen_bond_angstrom": 2.258, "share_of_its_oxygens_on_Si": 0.36, "share_of_its_oxygens_on_Hf": 0.82}, "Nb": {"effective_coordination_number": 4.3, "oxygen_bond_angstrom": 1.898, "share_of_its_oxygens_on_Si": 0.29, "share_of_its_oxygens_on_Hf": 0.57}}, "Si_O_Si_bridges": 40, "oxygens_on_one_Si": 16, "O_O_bonds": 0}, "structure_from_the_learned_potentials": {"cell_angstrom": [10.5, 10.5, 28.0], "elements": "Si Si Si O Si O Si O O O O Si Si Si Si O O Si O Si Si O O Si O Si O O Si O O Si O Si O Si Si O Si Si Si O O O O O O O O Si O O O O Si O O O O O O O O O O O O O O O O O O Hf Hf O O O O O O O O O Hf O O O O O O O O Hf O O O Hf O Hf O O Hf O Hf Hf Hf O O O Hf O O Hf Hf O O Hf O O Hf Hf O O O Hf Hf O O Hf Hf O Hf O O O O Hf Hf O O Hf O O Nb O O O Nb O O O O Lu O Lu", "tags": "101111000111011101011101101001101000010001110000010101001001000001010111211112112111222122212111221211221122222222112222112121111211212112121221111111111111", "positions_angstrom": [[3.137, 7.192, 11.352], [4.583, 10.281, 6.268], [5.607, 5.945, 11.054], [2.636, 0.794, 12.53], [2.374, 7.622, 15.804], [5.278, 2.583, 11.776], [7.96, 3.932, 8.654], [3.571, 0.845, 5.51], [2.392, 4.998, 7.773], [1.717, 4.457, 17.803], [5.962, 6.894, 9.812], [8.478, 5.107, 11.248], [2.43, 1.911, 6.027], [5.887, 5.169, 17.97], [4.389, 3.154, 10.558], [3.256, 0.533, 10.053], [4.439, 0.126, 7.871], [1.829, 2.216, 12.096], [9.932, 1.533, 7.527], [9.396, 1.06, 11.48], [9.455, 8.623, 12.169], [3.174, 6.742, 9.794], [4.771, 2.489, 9.049], [3.535, 10.323, 11.503], [4.796, 4.695, 10.474], [3.667, 1.329, 8.673], [9.999, 8.325, 10.656], [2.744, 3.464, 5.599], [8.448, 7.494, 6.825], [6.973, 5.558, 11.891], [8.022, 3.276, 14.549], [3.612, 7.319, 6.556], [1.986, 6.288, 11.961], [7.721, 10.218, 6.087], [0.664, 5.128, 5.907], [2.115, 6.365, 8.604], [6.062, 6.389, 8.294], [9.012, 0.851, 9.918], [2.249, 4.91, 6.148], [8.604, 1.15, 8.38], [9.87, 1.815, 5.923], [2.793, 2.985, 10.992], [8.201, 3.817, 10.279], [8.092, 1.565, 12.314], [9.361, 3.34, 5.586], [0.924, 1.578, 5.458], [7.606, 2.42, 8.196], [9.434, 7.773, 8.103], [8.337, 8.736, 5.785], [9.842, 7.191, 9.53], [4.711, 6.505, 7.434], [5.051, 10.383, 12.092], [7.852, 10.403, 7.7], [8.208, 6.353, 14.589], [9.651, 4.77, 6.329], [9.295, 4.494, 7.902], [0.673, 6.325, 9.29], [6.132, 10.405, 5.742], [3.072, 6.178, 5.499], [9.762, 10.203, 12.284], [4.128, 8.732, 5.969], [7.008, 7.414, 7.519], [8.808, 6.131, 5.995], [6.715, 4.896, 8.284], [2.352, 7.602, 7.565], [1.501, 8.989, 15.587], [8.712, 0.802, 5.344], [2.978, 8.808, 11.508], [2.51, 1.845, 7.655], [8.692, 6.241, 10.115], [4.655, 6.85, 12.021], [0.284, 1.958, 11.589], [8.583, 1.693, 22.583], [0.166, 8.713, 17.121], [8.087, 10.446, 18.463], [2.011, 1.783, 18.722], [1.029, 1.442, 15.644], [8.553, 3.444, 20.628], [2.202, 6.635, 14.566], [6.294, 8.426, 15.002], [0.899, 8.679, 22.656], [4.487, 8.936, 18.86], [7.147, 8.622, 18.542], [9.756, 5.245, 18.961], [4.708, 5.182, 21.113], [8.587, 8.686, 22.592], [8.55, 10.433, 20.637], [5.416, 1.589, 14.71], [5.828, 3.435, 20.816], [3.338, 1.686, 22.595], [8.556, 6.944, 20.627], [1.411, 9.966, 18.096], [0.583, 6.938, 20.827], [3.165, 3.414, 18.409], [7.134, 5.019, 19.008], [8.42, 4.892, 16.851], [3.339, 8.677, 22.583], [7.297, 6.935, 22.209], [6.002, 4.019, 16.769], [9.963, 5.19, 21.114], [9.468, 10.427, 16.988], [4.54, 4.966, 18.812], [7.292, 3.439, 22.209], [3.304, 6.915, 20.635], [8.218, 6.916, 18.547], [0.46, 1.34, 17.562], [9.963, 8.685, 21.126], [3.298, 10.438, 20.638], [3.299, 3.426, 20.629], [3.337, 5.173, 22.589], [9.964, 1.687, 21.121], [0.897, 1.688, 22.651], [0.894, 5.188, 22.647], [7.295, 10.437, 22.217], [5.497, 8.632, 17.096], [10.303, 7.82, 13.262], [0.576, 3.437, 20.83], [2.048, 10.433, 22.226], [6.148, 8.683, 22.64], [0.577, 10.435, 20.843], [8.553, 3.467, 18.506], [6.181, 1.324, 12.896], [6.142, 5.186, 22.638], [0.185, 4.91, 15.05], [8.584, 5.194, 22.58], [0.158, 5.355, 17.041], [5.54, 1.688, 16.899], [9.638, 8.654, 18.997], [7.256, 1.985, 18.096], [2.047, 6.929, 22.22], [3.26, 0.01, 18.553], [6.554, 10.42, 17.006], [4.707, 1.687, 21.119], [9.403, 7.143, 16.942], [6.145, 1.692, 22.642], [9.583, 1.643, 19.053], [1.445, 7.005, 17.069], [4.715, 8.681, 21.116], [0.676, 6.097, 13.404], [5.823, 10.436, 20.832], [10.013, 3.1, 16.982], [2.047, 3.433, 22.218], [5.829, 6.932, 20.818], [3.688, 2.716, 16.56], [7.29, 4.736, 15.331], [9.626, 5.005, 12.344], [1.722, 2.922, 13.541], [5.856, 5.614, 14.36], [6.797, 7.222, 13.785], [3.883, 7.832, 16.263], [4.038, 0.138, 16.655], [6.26, 6.619, 17.323], [7.875, 8.259, 12.478], [10.265, 2.918, 14.714], [4.613, 1.662, 18.849], [3.025, 1.411, 15.001]]}, "structure_after_r2SCAN": {"cell_angstrom": [10.5, 10.5, 28.0], "elements": "Si Si Si O Si O Si O O O O Si Si Si Si O O Si O Si Si O O Si O Si O O Si O O Si O Si O Si Si O Si Si Si O O O O O O O O Si O O O O Si O O O O O O O O O O O O O O O O O O Hf Hf O O O O O O O O O Hf O O O O O O O O Hf O O O Hf O Hf O O Hf O Hf Hf Hf O O O Hf O O Hf Hf O O Hf O O Hf Hf O O O Hf Hf O O Hf Hf O Hf O O O O Hf Hf O O Hf O O Nb O O O Nb O O O O Lu O Lu", "tags": "101111000111011101011101101001101000010001110000010101001001000001010111211112112111222122212111221211221122222222112222112121111211212112121221111111111111", "positions_angstrom": [[3.131, 7.356, 11.322], [4.583, 10.281, 6.268], [5.565, 5.979, 10.98], [2.539, 1.018, 12.489], [1.814, 7.805, 15.651], [5.263, 2.817, 11.724], [7.96, 3.932, 8.654], [3.571, 0.845, 5.51], [2.392, 4.998, 7.773], [1.046, 4.692, 17.631], [6.008, 6.943, 9.787], [8.381, 5.026, 11.267], [2.43, 1.911, 6.027], [5.283, 5.437, 17.71], [4.344, 3.252, 10.478], [3.252, 0.581, 10.062], [4.439, 0.126, 7.871], [1.712, 2.385, 11.923], [9.932, 1.533, 7.527], [9.342, 1.045, 11.491], [9.265, 8.605, 12.072], [3.16, 6.887, 9.769], [4.771, 2.489, 9.049], [3.537, 10.506, 11.57], [4.672, 4.817, 10.339], [3.667, 1.329, 8.673], [9.867, 8.429, 10.554], [2.744, 3.464, 5.599], [8.448, 7.494, 6.825], [6.869, 5.49, 11.827], [7.274, 3.373, 14.216], [3.612, 7.319, 6.556], [2.04, 6.403, 11.944], [7.721, 10.218, 6.087], [0.664, 5.128, 5.907], [2.115, 6.365, 8.604], [6.062, 6.389, 8.294], [8.885, 0.842, 9.943], [2.249, 4.91, 6.148], [8.604, 1.15, 8.38], [9.87, 1.815, 5.923], [2.734, 3.078, 10.827], [8.143, 3.779, 10.259], [8.207, 1.725, 12.458], [9.361, 3.34, 5.586], [0.924, 1.578, 5.458], [7.606, 2.42, 8.196], [9.434, 7.773, 8.103], [8.337, 8.736, 5.785], [9.828, 7.195, 9.539], [4.711, 6.505, 7.434], [5.025, 10.679, 12.182], [7.852, 10.403, 7.7], [7.697, 6.476, 14.364], [9.651, 4.77, 6.329], [9.295, 4.494, 7.902], [0.678, 6.344, 9.306], [6.132, 10.405, 5.742], [3.072, 6.178, 5.499], [9.646, 10.167, 12.29], [4.128, 8.732, 5.969], [7.008, 7.414, 7.519], [8.808, 6.131, 5.995], [6.715, 4.896, 8.284], [2.352, 7.602, 7.565], [0.864, 9.068, 15.239], [8.712, 0.802, 5.344], [3.021, 8.961, 11.591], [2.51, 1.845, 7.655], [8.77, 6.199, 10.23], [4.692, 7.003, 11.925], [0.243, 1.912, 11.403], [7.966, 1.955, 22.304], [-0.456, 8.948, 16.803], [7.533, 10.691, 18.206], [1.385, 2.023, 18.371], [0.47, 1.726, 15.263], [7.936, 3.706, 20.35], [1.845, 6.628, 14.57], [5.885, 8.682, 14.799], [0.281, 8.941, 22.377], [3.887, 9.214, 18.603], [6.552, 8.889, 18.318], [9.126, 5.491, 18.674], [4.09, 5.443, 20.834], [7.969, 8.947, 22.313], [7.933, 10.694, 20.358], [4.973, 1.903, 14.594], [5.21, 3.696, 20.537], [2.72, 1.947, 22.316], [7.938, 7.205, 20.348], [0.814, 10.206, 17.721], [-0.034, 7.199, 20.548], [2.531, 3.682, 18.178], [6.54, 5.271, 18.724], [7.815, 5.1, 16.543], [2.721, 8.938, 22.304], [6.68, 7.196, 21.93], [5.412, 4.291, 16.512], [9.346, 5.451, 20.835], [8.864, 10.671, 16.661], [3.93, 5.231, 18.536], [6.674, 3.701, 21.93], [2.686, 7.176, 20.356], [7.606, 7.169, 18.288], [-0.156, 1.595, 17.19], [9.346, 8.946, 20.847], [2.68, 10.7, 20.359], [2.681, 3.687, 20.35], [2.719, 5.434, 22.31], [9.346, 1.948, 20.842], [0.279, 1.949, 22.372], [0.276, 5.449, 22.368], [6.677, 10.698, 21.938], [4.934, 8.92, 16.893], [10.045, 7.551, 12.997], [-0.042, 3.698, 20.551], [1.43, 10.694, 21.947], [5.53, 8.944, 22.362], [-0.041, 10.696, 20.564], [7.968, 3.703, 18.23], [6.128, 1.706, 13.02], [5.525, 5.447, 22.359], [-0.246, 4.996, 14.855], [7.966, 5.455, 22.301], [-0.446, 5.592, 16.768], [4.974, 1.973, 16.739], [9.036, 8.936, 18.698], [6.644, 2.237, 17.926], [1.429, 7.19, 21.941], [2.62, 0.268, 18.286], [5.989, 10.692, 16.769], [4.089, 1.948, 20.84], [8.786, 7.372, 16.672], [5.527, 1.954, 22.363], [9.015, 1.872, 18.756], [0.848, 7.247, 16.906], [4.097, 8.942, 20.837], [0.608, 5.946, 13.24], [5.205, 10.697, 20.553], [9.34, 3.291, 16.654], [1.43, 3.694, 21.939], [5.212, 7.193, 20.539], [3.143, 3.06, 16.346], [6.68, 4.935, 15.052], [9.462, 4.692, 12.388], [1.468, 3.289, 13.236], [5.309, 5.924, 14.186], [6.356, 7.491, 13.576], [3.301, 8.176, 16.064], [3.457, 0.452, 16.421], [5.654, 6.897, 17.09], [7.653, 8.366, 12.339], [9.626, 3.11, 14.251], [3.976, 1.928, 18.62], [2.542, 1.744, 14.815]]}, "run_times": ["melt and quench of 2 cells with the learned potential PET-MAD, 64 runs (156 atoms): 2,317 to 8,830 s each on 4 vCPUs (AMD EPYC, Intel Xeon).", "r²SCAN relaxation, 128 runs (156 atoms): 82 to 700 s each on 16 vCPUs (AMD EPYC, Intel Xeon).", "HSE06 single point, 4 runs (156 atoms): 394 to 645 s each on 16 vCPUs (AMD EPYC, Intel Xeon)."]}